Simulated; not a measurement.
{"formula": "Nb4AuC2O", "space_group": "P-6m2", "property": "optical response and colour of a metal", "method": {"name": "r²SCAN", "program": "dft", "known_error": "In our tests on 21 metals, its reflectance near 633 nm missed the measured one by 4 percentage points in the median, but by 19 to 28 in copper, TiN and AuAl₂, and in an earlier test by 38 in VN."}, "notes": ["The spectrum is that of independent particles, without local fields or spin–orbit coupling. The free electrons' damping isn't calculated, but taken as 0.1 eV. The transitions between bands are smeared by 0.1 eV, and their lifetimes, which would smooth peaks and dips, are left out.", "A reflectance is a flat surface's at normal incidence, and the colour is that of its mirror reflection in daylight. They and ε are means over polarisations. The film is free-standing and has that mean ε, and the sunlight is AM1.5G. The sphere is far smaller than the wavelength, and a value for a range is a mean over photon energy. The dip is the lowest clear local minimum from 390 to 750 nm, and its place is only rough.", "The lowest plasmon is taken as the first energy at which ε₁ rises through zero with an ε₂ under 2, or under 5 if that zero is sharp. The strongest peak of energy loss can lie far higher. Over 8 eV ε₁ often grazes zero, so the plasmon can be many eV wide, and another zero could have counted. Its energy hasn't been tested against measurement."], "structure": {"cell": {"a": 3.173, "c": 12.153}, "sites": [["Nb", "2g", 0, 0, 0.3747], ["Nb", "2h", "1/3", "2/3", 0.1861], ["Au", "1a", 0, 0, 0], ["C", "2i", "2/3", "1/3", 0.2788], ["O", "1d", "1/3", "2/3", 0.5]], "relaxed_in": "r²SCAN", "starting_structure": "a calculated one from the Open Quantum Materials Database"}, "values": {"unscreened_plasma_energy_of_free_electrons_eV": 4.46, "least_unscreened_plasma_energy_over_polarisations_eV": 2.76, "polarisation_of_plasmon_and_onset": "across c", "lowest_plasmon_eV": 17.05, "interband_onset_eV": null, "reflectance_percent": {"450 nm": 49, "550 nm": 56, "633 nm": 59, "650 nm": 60}, "permittivity_at_633_nm": {"ε1": -5.4, "ε2": 21}, "dip_in_reflectance": {"wavelength_nm": 460, "reflectance_percent": 48}, "interband_ε2": {"0.5 eV": 51, "0.75 eV": 52, "1 eV": 41, "1.25 eV": 36, "1.5 eV": 33, "2 eV": 20, "3 eV": 15, "5 eV": 7.9}, "plasmonic_quality_−ε1/ε2_at_633_nm": 0.25, "colour_CIELAB": {"L*": 79, "a*": 1, "b*": 5, "C*": 5}, "sunlight_absorbed_by_an_opaque_piece_percent": 40, "daylight_through_a_10_nm_film_percent": 25, "width_of_hyperbolic_range_eV": 0.0, "absorption_of_a_small_sphere_in_water_um2_per_um3": {"400 to 700 nm": 15, "700 to 1350 nm": 4.4}, "mean_interband_ε2_from_800_to_2500_nm": 43}, "ground_state": {"method": "r²SCAN", "program": "dft", "energy_above_hull_meV_per_atom": 87, "magnetic_order": "none"}, "notes_on_the_results": {"notes": ["The free electrons' plasma energy is 4.46 eV (5.1 across c and 2.8 along c). The plasmon is given for light polarised across c, where the crystal conducts best. That polarisation's ε₁ first rises through zero at 4.22 eV, but with an ε₂ of 5.8 that is too damped to count as a plasmon. The lowest zero that is sharp, or has little loss, is the plasmon at 17.05 eV.", "Up to 8 eV, the mean ε₂ of the transitions between bands has a local peak of 11 at 6.6 eV. For light polarised across c, the ε₂ of the transitions between bands is already over 1 at 0.3 eV, the lowest energy that is looked at, so no onset is given. A clear window, in which it stays under 1 just above the plasmon, is looked for only where the plasmon lies under 5 eV.", "At 633 nm, by axis, ε is −8.0 + 24i across c and −0.20 + 15i along c. Depending on the polarisation, it reflects 64% across c and 50% along c, a contrast of 14 points.", "Between 0.5 and 5 eV, a small sphere of it in water absorbs with its most prominent peak at 4.18 eV, where its cross-section for each volume is 51 μm² per μm³ and ε is −0.48 + 6.2i for the polarisation that absorbs most. The sphere's plasmon needs ε₁ near −3.5 and a small ε₂.", "From 3.26 eV to 4.21 eV, ε₁ is negative for one polarisation and positive for another, and that is the widest of several such stretches. But to count as hyperbolic it has to be larger in size than ε₂ in both, and no such range is 0.05 eV wide. Within that stretch it comes nearest at 3.80 eV, where ε is −1.3 + 7.0i across c and 2.0 + 11i along c."]}, "run_times": {"this_property": ["r²SCAN single point with independent-particle optics (8 atoms, 784 k-points, 99 bands, k·p interpolation between the k-points): 65 s on 4 vCPUs (AMD EPYC)."]}}